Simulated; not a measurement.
{"formula": "Y2VB6", "space_group": "P6/mmm", "property": "optical response and colour of a metal", "method": {"name": "r²SCAN", "program": "dft", "known_error": "In our tests on 21 metals, its reflectance near 633 nm missed the measured one by 4 percentage points in the median, but by 19 to 28 in copper, TiN and AuAl₂, and in an earlier test by 38 in VN."}, "notes": ["The spectrum is that of independent particles, without local fields or spin–orbit coupling. The free electrons' damping isn't calculated, but taken as 0.1 eV. The transitions between bands are smeared by 0.1 eV, and their lifetimes, which would smooth peaks and dips, are left out.", "A reflectance is a flat surface's at normal incidence, and the colour is that of its mirror reflection in daylight. They and ε are means over polarisations. The film is free-standing and has that mean ε, and the sunlight is AM1.5G. The sphere is far smaller than the wavelength, and a value for a range is a mean over photon energy. The dip is the lowest clear local minimum from 390 to 750 nm, and its place is only rough.", "These are the figures of the magnetic order that is given, and can change much with that order. The plasma energy and colour can be far off if the moments are false.", "The lowest plasmon is taken as the first energy at which ε₁ rises through zero with an ε₂ under 2, or under 5 if that zero is sharp. The strongest peak of energy loss can lie far higher. Over 8 eV ε₁ often grazes zero, so the plasmon can be many eV wide, and another zero could have counted. Its energy hasn't been tested against measurement.", "The remaining notes are on the crystal's structure and ground state.", "r²SCAN can give a metal moments that are too large, or that the real one lacks, and can choose the wrong order."], "values": {"unscreened_plasma_energy_of_free_electrons_eV": 3.22, "least_unscreened_plasma_energy_over_polarisations_eV": 2.99, "polarisation_of_plasmon_and_onset": "across c", "lowest_plasmon_eV": 19.25, "interband_onset_eV": null, "reflectance_percent": {"450 nm": 40, "550 nm": 45, "633 nm": 46, "650 nm": 46}, "permittivity_at_633_nm": {"ε1": 5.7, "ε2": 17}, "dip_in_reflectance": {"wavelength_nm": 480, "reflectance_percent": 36}, "interband_ε2": {"0.5 eV": 11, "0.75 eV": 14, "1 eV": 14, "1.25 eV": 18, "1.5 eV": 22, "2 eV": 18, "3 eV": 11, "5 eV": 9.6}, "colour_CIELAB": {"L*": 73, "a*": 2, "b*": 7, "C*": 7}, "sunlight_absorbed_by_an_opaque_piece_percent": 54, "daylight_through_a_10_nm_film_percent": 31, "width_of_hyperbolic_range_eV": 0.0, "absorption_of_a_small_sphere_in_water_um2_per_um3": {"400 to 700 nm": 14, "700 to 1350 nm": 4.8}, "mean_interband_ε2_from_800_to_2500_nm": 16}, "structure": {"cell": {"a": 5.533, "c": 3.626}, "sites": [["Y", "2c", "1/3", "2/3", 0], ["V", "1a", 0, 0, 0], ["B", "6k", 0.3156, 0, 0.5]], "relaxed_in": "r²SCAN", "starting_structure": "a guess, made by putting other elements into a known structure and scaling its cell"}, "ground_state": {"method": "r²SCAN", "program": "dft", "energy_above_hull_meV_per_atom": 105, "magnetic_order": "antiferromagnetic"}, "notes_on_the_results": {"notes": ["The free electrons' plasma energy is 3.22 eV (3.3 across c and 3.0 along c). The plasmon is given for light polarised across c, where the crystal conducts best. That polarisation's ε₁ first rises through zero at 0.71 eV, but with an ε₂ of 14 that is too damped to count as a plasmon. The lowest zero that is sharp, or has little loss, is the plasmon at 19.25 eV.", "Up to 8 eV, the mean ε₂ of the transitions between bands has local peaks of 22 at 1.5 eV and 13 at 4.2 eV. For light polarised across c, the ε₂ of the transitions between bands is already over 1 at 0.3 eV, the lowest energy that is looked at, so no onset is given. A clear window, in which it stays under 1 just above the plasmon, is looked for only where the plasmon lies under 5 eV.", "At 633 nm, by axis, ε is 6.0 + 20i across c and 5.1 + 11i along c. Depending on the polarisation, it reflects 50% across c and 39% along c, a contrast of 11 points.", "Between 0.5 and 5 eV, a small sphere of it in water absorbs with its most prominent peak at 2.45 eV, where its cross-section for each volume is 17 μm² per μm³ and ε is 1.3 + 11i for the polarisation that absorbs most. By 5 eV that cross-section has risen further, to 46. The sphere's plasmon needs ε₁ near −3.5 and a small ε₂.", "From 4.21 eV to 6.70 eV, ε₁ is negative for one polarisation and positive for another, and that is the widest of several such stretches. But to count as hyperbolic it has to be larger in size than ε₂ in both, and no such range is 0.05 eV wide. Within that stretch it comes nearest at 4.73 eV, where ε is 3.9 + 9.8i across c and −5.5 + 13i along c."]}, "run_times": {"this_property": ["r²SCAN single point with independent-particle optics (18 atoms, 567 k-points, 148 bands, k·p interpolation between the k-points, spin-polarised): 64 s on 16 vCPUs (AMD EPYC)."]}}